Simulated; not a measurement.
{"formula": "Ti2Si", "space_group": "I4/mcm", "property": "surface energy and work function", "of": {"face": "(1 0 1)", "termination": "Ti, with Si at 0.37 Å beneath it as cut"}, "method": {"name": "r²SCAN on a slab", "program": "dft", "known_error": "In our r²SCAN tests, work functions were 0.2 eV too low on average and up to 0.7 (37 faces of 16 crystals), and five elements' mean surface energies within 21% of measurement; compounds' are untested."}, "notes": ["The surface stress is rough: in our test on one face of a metal, it went from 0.8 to 1.9 N/m with the mesh and the thickness.", "The cut breaks 37.3 Ti–Ti (2.67 to 3.29 Å), 16.6 Ti–Si (2.63 Å) and 4.1 Si–Si (2.46 Å) bonds per nm², for the two new faces together.", "The slab is bare and stoichiometric. A learned potential (PET-OMat) chose its cut and starting positions, from which r²SCAN relaxed it. A reconstruction may have been missed, and no other thickness was tried."], "structure": {"cell": {"a": 6.134, "c": 4.919}, "sites": [["Ti", "8h", 0.1537, 0.6537, 0], ["Si", "4a", 0, 0, 0.25]], "relaxed_in": "r²SCAN", "starting_structure": "a calculated one, made by putting other elements into a structure from the Materials Project or the Crystallography Open Database and relaxing it with the learned potential PET-OMat", "slab": {"atoms": 24, "thickness_A": 15.4, "surface_cell": {"a": 4.99, "b": 4.99, "gamma": 75.9}}}, "values": {"surface_energy_J_per_m2": 2.26, "work_function_eV": 3.57, "tensile_surface_stress_averaged_over_directions_N_per_m": 2.0, "outer_atoms_move_out_from_slab_middle_A": {"Ti": -0.15}}, "ground_state": {"method": "r²SCAN", "program": "dft", "energy_above_hull_meV_per_atom": 0, "magnetic_order": "none"}, "run_times": {"this_property": ["The learned potential PET-OMat, first guess at the structure, which DFT may not use (6 atoms): 7 s on 4 vCPUs (Intel Xeon).", "The learned potential PET-OMat, screening and relaxations of candidate slabs, 3 runs (at most 112 atoms): from 38 s (1 face) to 2.3 min (14 faces) on 16 vCPUs (AMD EPYC), summing to 3.7 min.", "r²SCAN relaxation in a fixed cell (24 atoms, 64 k-points, cell with vacuum, 5 steps): 4 s on one H100 GPU.", "r²SCAN relaxation in a fixed cell (24 atoms, 64 k-points, cell with vacuum, 5 steps): 2.5 min on 4 vCPUs (AMD EPYC 7R43).", "r²SCAN single point, 4 runs: from 21 s (6 atoms, 1,815 k-points) to 4.7 min (24 atoms, 121 k-points, cell with vacuum) on 4 vCPUs, summing to 8.3 min.", "r²SCAN relaxation in a fixed cell, 2 runs (cell with vacuum): 26 s (30 atoms, 48 k-points, 4 steps) and 74 s (60 atoms, 24 k-points, 5 steps) on 16 vCPUs (AMD EPYC).", "r²SCAN single point, 3 runs: from 17 s (12 atoms, 1,210 k-points) to 72 s (60 atoms, 55 k-points, cell with vacuum) on 16 vCPUs (AMD EPYC), summing to 1.9 min.", "r²SCAN single point (6 atoms, 2,178 k-points): 29 s on 4 vCPUs (AMD EPYC).", "Together these used 2.7 vCPU-hours and 4 s of an H100.", "These runs were for 4 cuts of its faces together."]}}